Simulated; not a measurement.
{"formula": "Sc3Mg4Ag", "space_group": "P4/mmm", "property": "electric field gradients and quadrupole couplings", "method": {"name": "r²SCAN", "program": "dft", "known_error": "In our tests on 74 crystals, none a known magnet or with a U, 83 quadrupole couplings lay typically 10% from the measured ones, but small ones can be far off, and in four salts with nearly degenerate d orbitals Fe's Mössbauer splittings were mostly 1.6 to 3 times too large."}, "notes": ["The gradients are for atoms at rest. Vzz is the tensor's principal value of largest size. A coupling is the size of eQVzz/h, for the isotope's tabulated quadrupole moment Q (Stone, IAEA, INDC(NDS)-0833, 2021). A site's number counts its element's sites in the structure's order.", "The gradients are those of the magnetic state, whose order, uneven filling of the orbitals or slight distortion can give a site a gradient or an asymmetry that the structure's symmetry forbids. Where it makes a site's atoms differ, the largest is given. An NQR line leaves out the hyperfine field of that order, which would split it."], "caution": "Some of these results are doubtful; see the notes after them.", "values": {"sites": {"Sc1": {"Vzz_1e21_V_per_m2": 0.61, "asymmetry": 0.0, "Vzz_axis": "along c", "isotope": "45Sc", "quadrupole_coupling_size_MHz": 3.23, "highest_NQR_line_MHz": 0.691}, "Sc2": {"Vzz_1e21_V_per_m2": 0.79, "asymmetry": 0.0, "Vzz_axis": "along c", "isotope": "45Sc", "quadrupole_coupling_size_MHz": 4.19, "highest_NQR_line_MHz": 0.898}, "Mg1": {"Vzz_1e21_V_per_m2": 0.34, "asymmetry": 0.0, "isotope": "25Mg", "quadrupole_coupling_size_MHz": 1.62, "highest_NQR_line_MHz": 0.487}, "Mg2": {"Vzz_1e21_V_per_m2": -0.08, "asymmetry": 0.0, "isotope": "25Mg", "quadrupole_coupling_size_MHz": 0.398, "highest_NQR_line_MHz": 0.119}, "Ag": {"Vzz_1e21_V_per_m2": -4.96, "asymmetry": 0.0}}}, "structure": {"cell": {"a": 3.495, "c": 14.37}, "sites": [["Sc", "1a", 0, 0, 0], ["Sc", "2g", 0, 0, 0.2566], ["Mg", "2h", 0.5, 0.5, 0.129], ["Mg", "2h", 0.5, 0.5, 0.3936], ["Ag", "1b", 0, 0, 0.5]], "relaxed_in": "r²SCAN", "starting_structure": "a calculated one from the Alexandria database"}, "ground_state": {"method": "r²SCAN", "program": "dft", "energy_above_hull_meV_per_atom": 25, "magnetic_order": "antiferromagnetic", "kind_of_order_is_decided_in_this_method": false}, "notes_on_the_results": {"notes": ["At Mg1, Mg2 and Ag, a coarser mesh of k-points may change the gradient by up to a quarter, or by 0.04 × 10²¹ V/m² where it is small.", "The remaining notes are on the crystal's structure and ground state.", "The magnetic order is undecided, since the lowest states are too close to rank with confidence. DFT often gives a metal weak moments that the real one lacks, so this one's may not be real."]}, "run_times": {"this_property": ["r²SCAN single point with electric field gradients, 2 runs (16 atoms, spin-polarised): 24 s (256 k-points) and 56 s (676 k-points) on 16 vCPUs (AMD EPYC)."]}}